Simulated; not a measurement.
{"title": "On LaCl₃(10-10), HI hands one I to one La atom, and leaves with one of the surface's halogen atoms", "sort": "barrier of a ligand exchange", "process": "A model of a step in thermal atomic layer etching. Materials and reagents are varied systematically, so this pair needn't be a known or workable etch.", "equation": "Cl* + HI → I* + HCl", "notation": "A star marks what is bound to the surface. Each gas is the one written molecule, though some would condense or form dimers, as those of Al and Ga do strongly.", "surface": "LaCl₃(10-10). The reacting atom is one of the top La atoms, chosen for its low coordination. It starts with 8 Cl as neighbours, of which no Cl is terminal. Only paths that hand the ligand to that atom were searched.", "series": [{"series": "On chlorides, heavier halides and chlorinated surfaces, HI hands one I to a metal atom, and leaves with one of the surface's halogen atoms", "what_changes": "the surface", "here": "LaCl₃(10-10)"}, {"series": "On LaCl₃(10-10), HL hands one L to one La atom, and leaves with one of the surface's halogen atoms", "what_changes": "the ligand L", "here": "I"}], "method": {"slab": "The slab was cut from the crystal, at r²SCAN+rVV10's lattice, as a stoichiometric and nonpolar one whose ending the learned potential PET-MAD chose. Both its sides were relaxed in r²SCAN+rVV10 before its lowest atoms were held. For this record DFT relaxed all but the 24 held atoms of the slab's 96 (La₂₄Cl₇₂), in a periodic cell of 14.92 by 15.09 Å at 60° (1.96 nm²) that is 27.5 Å high.", "dft": "Plane-wave PAW DFT, with a cutoff of 510 eV (around which the plane waves fade out), the Γ point alone, Gaussian smearing of 0.02 eV and a dipole correction. Each gas is one molecule in a box, at the same cutoff. Structures were converged on r²SCAN+rVV10's own forces, to 0.03 eV/Å unless a doubt says otherwise, by our optimiser, in which a learned potential only chooses the next point. Each energy is then a single point with a search for lower electronic states, magnetic ones included. The values in HSE06-D3(BJ), rev-vdW-DF2, RPBE and ωB97M-V are such single points on r²SCAN+rVV10's structures, and not those methods' own minima or saddles. RPBE has no dispersion term, so can put a state that dispersion binds, as it does a large adsorbed molecule, far too high.", "search": "Paths were searched with the potential PET-MAD (PET-MAD-S 1.6, learned from r²SCAN without spin), with D3(BJ) added. From 16 choices of reacting atoms it relaxed 191 poses with the bonds half made, tried to climb from 20 of them to saddles, and drove the bonds from 20 other starts, and found 28 paths, repeats included. 3 of the lowest paths were then tried in the DFT run that gave the path that was first chosen. Those counts are of one of this case's two tries. Each saddle has a negative curvature in DFT, and was followed down on both sides. A lower path, or another reaction altogether, may exist. Any barrier between the gas and the path's start wasn't searched for in DFT. Where a path's products lie above its saddle, it was ranked mostly by their energy in the potential. The potential also searched for deeper bound states, from about 30 starts in which the ligand had already passed. In r²SCAN+rVV10, none had a rise to the products over 0.1 eV above the path's largest. The saddle is too flat for the usual search. So DFT relaxed several points across the route, of which it's the highest, and its curvature of -0.01 eV/Å² is from their energies.", "zero_point_terms": "They are harmonic, from the vibrations of 5 atoms at and around the reacting bonds, with all the others held.", "warnings": "The optimiser's points go through the program's interface for dynamics, which can warn of a trajectory's energy whenever the search jumps to an unrelated structure. A real change of electronic state at a given structure shows against its single point, and is then listed as a doubt."}, "known_errors": ["This sort missed our check against the temperatures at which chlorosilanes begin to exchange Cl for F on fluoride powders, which tests only an order. Over 14 cases, the path's highest point over the free reagent in r²SCAN+rVV10 put 16 of 22 like pairs (73%) in the measured order, where the mark was 75% and chance gives 50%. No other reagent or sort of surface was tested. Si(CH₃)₄, which doesn't react, lay above SiCl₄ on 5 of the 5 fluorides that have both values, where the mark was 5 of 6. No single step's measured barrier was found.", "A search with twice the effort and another seed led DFT to a highest saddle or a product over 0.1 eV lower in 8 of 28 repeated cases (by up to 1.19 eV), and to another sort of outcome in 3. On bare oxides alone, it found a lower one in 4 of 7. A finer k-mesh changed 14 cases' energies by 0.003 eV on average (0.4% of their mean size), and by at most 0.01.", "Molecules and crystals passed our check of the changes between like cases, against measured or tabulated enthalpies, which include the vibrations that these energies lack. r²SCAN+rVV10's mean errors, with their shares of the enthalpies' mean size, were 0.17 eV (5%) for 19 sublimations of halides, 0.10 eV (9%) for 13 gaseous dimers and adducts, 0.31 eV (33%) for 9 gas reactions that each exchange two to four F for Cl (half of it from InF₃ alone) and 0.33 eV (35%) for 4 reactions that form gaseous acetylacetonates. In the first two groups its values mostly lie above the enthalpies. On r²SCAN+rVV10's structures the four shares were 4, 8, 50 and 52% in HSE06-D3(BJ); 11, 10, 39 and 46% in rev-vdW-DF2; 43, 42, 41 and 53% in RPBE; 4, 5, 35 and 24% in ωB97M-V.", "Energies are electronic ones, extrapolated to no smearing, with no zero-point, thermal or entropy terms and no spin–orbit coupling. They hold for this slab and coverage, and the slab's size wasn't varied for this case."], "doubts": ["Some of these results are doubtful; see the notes after them."], "reacting_bonds": {"site_and_mechanism": "H goes to a bridging Cl of the same La atom", "bonds_to_form": ["I98–La22", "H97–Cl89"], "bonds_to_break": ["H97–I98"], "bonds_free_to_break_or_stay": ["Cl89–La22"]}, "outcome": "One saddle was found on the path. The step's largest rise is from the path's end to the products apart. ", "values": [{"quantity": "barrier", "definition": "The energy of the saddle less that of the path's start.", "eV": {"r²SCAN+rVV10": 0.28, "HSE06-D3(BJ)": 0.26, "rev-vdW-DF2": 0.27, "RPBE": 0.16, "ωB97M-V": 0.59}, "agreement": "The slab's 4 methods with dispersion span 0.33 eV, or 118% of r²SCAN+rVV10's value.", "zero_point_term_to_add_eV": {"r²SCAN+rVV10": -0.02}}, {"quantity": "saddle's energy from the gas", "definition": "The energy of the saddle less that of the reactants apart. It's negative where the saddle lies below the gas's level.", "eV": {"r²SCAN+rVV10": -0.16, "HSE06-D3(BJ)": -0.27, "rev-vdW-DF2": -0.12, "RPBE": 0.22, "ωB97M-V": 0.1}, "agreement": "The slab's 4 methods with dispersion disagree on the sign, and span 0.37 eV, at least twice the size of r²SCAN+rVV10's value. RPBE, without dispersion, has the opposite sign to r²SCAN+rVV10.", "zero_point_term_to_add_eV": {"r²SCAN+rVV10": 0.02}}, {"quantity": "reverse barrier", "definition": "The energy of the saddle less that of the path's end.", "eV": {"r²SCAN+rVV10": 0.35, "HSE06-D3(BJ)": 0.38, "rev-vdW-DF2": 0.31, "RPBE": 0.18, "ωB97M-V": 0.61}, "agreement": "The slab's 4 methods with dispersion span 0.30 eV, or 86% of r²SCAN+rVV10's value.", "zero_point_term_to_add_eV": {"r²SCAN+rVV10": -0.04}}, {"quantity": "largest rise", "definition": "Each method's own largest rise from one state to a later one, between the reactants and the products, among the states that it calculated. In r²SCAN+rVV10 it's from the path's end to the products apart.", "eV": {"r²SCAN+rVV10": 0.46, "HSE06-D3(BJ)": 0.46, "rev-vdW-DF2": 0.41, "RPBE": 0.22, "ωB97M-V": 0.59}, "agreement": "The slab's 4 methods with dispersion span 0.18 eV, or 39% of r²SCAN+rVV10's value.", "zero_point_term_to_add_eV": {"r²SCAN+rVV10": -0.04}}, {"quantity": "adsorption energy", "definition": "The energy of the path's start less that of the reactants apart. It's negative where the gas binds, before it reacts. Only places near the reacting sites were searched.", "eV": {"r²SCAN+rVV10": -0.44, "HSE06-D3(BJ)": -0.53, "rev-vdW-DF2": -0.39, "RPBE": 0.06, "ωB97M-V": -0.49}, "agreement": "The slab's 4 methods with dispersion agree on the sign, and span 0.14 eV, or 32% of r²SCAN+rVV10's value. RPBE, without dispersion, has the opposite sign to r²SCAN+rVV10.", "zero_point_term_to_add_eV": {"r²SCAN+rVV10": 0.03}}, {"quantity": "reaction energy", "definition": "The energy of the products apart less that of the reactants apart. It's negative where the step releases energy. The surface after was relaxed from this path's end, and may not be in its lowest form.", "eV": {"r²SCAN+rVV10": -0.05, "HSE06-D3(BJ)": -0.18, "rev-vdW-DF2": -0.02, "RPBE": 0.03, "ωB97M-V": -0.06}, "agreement": "The slab's 4 methods with dispersion agree on the sign, and span 0.16 eV.", "zero_point_term_to_add_eV": {"r²SCAN+rVV10": 0.03}}, {"quantity": "reaction energy before anything leaves", "definition": "The energy of the path's end less that of the reactants apart.", "eV": {"r²SCAN+rVV10": -0.51, "HSE06-D3(BJ)": -0.64, "rev-vdW-DF2": -0.43, "RPBE": 0.04, "ωB97M-V": -0.51}, "agreement": "The slab's 4 methods with dispersion agree on the sign, and span 0.21 eV, or 41% of r²SCAN+rVV10's value. RPBE, without dispersion, has the opposite sign to r²SCAN+rVV10.", "zero_point_term_to_add_eV": {"r²SCAN+rVV10": 0.06}}, {"quantity": "desorption energy of what leaves", "definition": "The energy of the products apart less that of the path's end. It includes the surface's relaxation afterwards, and no barrier to it was searched for.", "eV": {"r²SCAN+rVV10": 0.46, "HSE06-D3(BJ)": 0.46, "rev-vdW-DF2": 0.41, "RPBE": -0.01, "ωB97M-V": 0.45}, "agreement": "The slab's 4 methods with dispersion agree on the sign, and span 0.05 eV, or 11% of r²SCAN+rVV10's value.", "zero_point_term_to_add_eV": {"r²SCAN+rVV10": -0.04}}], "rate_constants": {"about": "log₁₀ of rates in s⁻¹ over one saddle at one site, by harmonic transition-state theory. Each takes its method's energies, and r²SCAN+rVV10's quantum vibrations of the atoms that the zero-point terms cover, with those under 50 cm⁻¹ raised to that. The spread is that of the methods with dispersion. It isn't the whole error, since tunnelling, other paths, anharmonic motion and the other atoms' entropy are left out. None is given where a barrier is too low for the theory, or from a molecule that the method binds by under 3kT. They haven't been checked against measurements, and aren't rates of growth or etching.", "tables": [{"of": "From the gas over the saddle. It's for a free site and an ideal gas at 1 Torr, and holds while adsorbed molecules mostly desorb again. None is given where they would mostly fill the site. The products lie above this saddle, so the whole step can be far slower.", "rates": [{"celsius": 150, "log10_per_second": {"r²SCAN+rVV10": 3.7, "HSE06-D3(BJ)": null, "rev-vdW-DF2": 3.2, "RPBE": -0.8, "ωB97M-V": 0.6}}, {"celsius": 250, "log10_per_second": {"r²SCAN+rVV10": 3.4, "HSE06-D3(BJ)": 4.4, "rev-vdW-DF2": 3.0, "RPBE": -0.3, "ωB97M-V": 0.8}, "spread_in_decades": 3.6}, {"celsius": 350, "log10_per_second": {"r²SCAN+rVV10": 3.2, "HSE06-D3(BJ)": 4.0, "rev-vdW-DF2": 2.9, "RPBE": 0.1, "ωB97M-V": 1.1}, "spread_in_decades": 2.9}]}, {"of": "From the path's start over the saddle. The molecule can desorb instead, so this doesn't rank gases by how readily they react. The products lie above this saddle, so the whole step can be far slower.", "rates": [{"celsius": 150, "log10_per_second": {"r²SCAN+rVV10": 8.5, "HSE06-D3(BJ)": 8.7, "rev-vdW-DF2": 8.6, "RPBE": null, "ωB97M-V": 4.8}, "spread_in_decades": 3.9}, {"celsius": 250, "log10_per_second": {"r²SCAN+rVV10": 9.1, "HSE06-D3(BJ)": 9.2, "rev-vdW-DF2": 9.1, "RPBE": null, "ωB97M-V": 6.0}, "spread_in_decades": 3.2}, {"celsius": 350, "log10_per_second": {"r²SCAN+rVV10": 9.4, "HSE06-D3(BJ)": 9.5, "rev-vdW-DF2": 9.5, "RPBE": null, "ωB97M-V": 6.9}, "spread_in_decades": 2.6}]}, {"of": "Backwards from the path's end over the saddle. The molecule can desorb instead, so this doesn't rank gases by how readily they react.", "rates": [{"celsius": 150, "log10_per_second": {"r²SCAN+rVV10": 8.2, "HSE06-D3(BJ)": 7.8, "rev-vdW-DF2": 8.7, "RPBE": null, "ωB97M-V": 5.1}, "spread_in_decades": 3.6}, {"celsius": 250, "log10_per_second": {"r²SCAN+rVV10": 8.8, "HSE06-D3(BJ)": 8.6, "rev-vdW-DF2": 9.2, "RPBE": null, "ωB97M-V": 6.3}, "spread_in_decades": 2.9}, {"celsius": 350, "log10_per_second": {"r²SCAN+rVV10": 9.3, "HSE06-D3(BJ)": 9.1, "rev-vdW-DF2": 9.6, "RPBE": null, "ωB97M-V": 7.2}, "spread_in_decades": 2.4}]}]}, "states": {"about": "All of these are r²SCAN+rVV10's, unless a key names another method. An atom's number is its place in the cell, and a bonded neighbour is any atom within about 1.3 times the sum of the covalent radii, which at a saddle can be a mere contact. Energies count from the surface before the step, with any arriving gas far away. An imaginary wavenumber is from DFT's curvature along a direction that the optimiser's model gave, so its size is a lower limit. Stiff vibrations are the harmonic ones above 1300 cm⁻¹, of the atoms around the reacting bonds alone. A slab's gap and edges are those of the whole thin slab at its k-points, surface states and underside included, so they aren't the material's own. Where a molecule has no bound empty level, its LUMO is a state of its box. The dipole is the whole cell's, and is positive where its positive end is on top.", "in_order": [{"state": "the surface before the step", "is": "a minimum", "lengths_Å": {"Cl89–La22": 2.87}, "bonded_neighbours_Å": {"La22": "8 Cl at 2.87 to 3.01", "Cl89": "La20 2.87, La22 2.87"}, "bader_charges_e": {"La22": 2.14, "Cl89": -0.71}, "gap_eV": {"r²SCAN+rVV10": 4.34, "HSE06-D3(BJ)": 5.71}, "band_edges_from_the_vacuum_eV": {"r²SCAN+rVV10": {"highest_filled": -8.01, "lowest_empty": -3.66}, "HSE06-D3(BJ)": {"highest_filled": -8.56, "lowest_empty": -2.85}}, "dipole_e_Å": 0.01}, {"state": "the arriving gas", "is": "a molecule of HI", "lengths_Å": {"H97–I98": 1.61}, "stiff_vibrations_per_cm": [2320], "bonded_neighbours_Å": {"H97": "I98 1.61", "I98": "H97 1.61"}, "bader_charges_e": {"H97": -0.06, "I98": 0.06}, "homo_lumo_gap_eV": {"r²SCAN+rVV10": 5.62, "HSE06-D3(BJ)": 6.19}}, {"state": "the path's start", "is": "a minimum", "energy_eV": -0.44, "lengths_Å": {"I98–La22": 3.53, "H97–Cl89": 3.26, "H97–I98": 1.62, "Cl89–La22": 2.89}, "stiff_vibrations_per_cm": [2295], "bonded_neighbours_Å": {"La22": "8 Cl at 2.89 to 3.04, I98 3.53", "Cl89": "La20 2.87, La22 2.89", "H97": "I98 1.62", "I98": "H97 1.62, La22 3.53"}, "bader_charges_e": {"La22": 2.13, "Cl89": -0.72, "H97": -0.03, "I98": 0.1, "sum over the atoms from the gas": 0.07}, "gap_eV": {"r²SCAN+rVV10": 4.08, "HSE06-D3(BJ)": 5.38}, "dipole_e_Å": 0.25}, {"state": "the saddle", "is": "a saddle", "energy_eV": -0.16, "lengths_Å": {"I98–La22": 3.17, "H97–Cl89": 1.48, "H97–I98": 1.98, "Cl89–La22": 4.64}, "angles_deg": {"H97–I98–La22": 88, "Cl89–La22–I98": 48, "I98–H97–Cl89": 174, "La22–Cl89–H97": 43}, "imaginary_wavenumber_per_cm": 8, "bonded_neighbours_Å": {"La22": "Cl57 2.89, Cl85 2.91, Cl77 2.91, Cl56 2.93, Cl65 2.94, Cl75 3.01, Cl76 3.08, I98 3.17", "Cl89": "H97 1.48, La20 2.84", "H97": "Cl89 1.48, I98 1.98", "I98": "H97 1.98, La22 3.17"}, "bader_charges_e": {"La22": 2.09, "Cl89": -0.51, "H97": 0.3, "I98": -0.44}, "gap_eV": {"r²SCAN+rVV10": 3.2, "HSE06-D3(BJ)": 4.4}, "dipole_e_Å": -0.2}, {"state": "the path's end", "is": "a minimum", "energy_eV": -0.51, "lengths_Å": {"I98–La22": 3.28, "H97–Cl89": 1.31, "H97–I98": 2.5, "Cl89–La22": 5.58}, "stiff_vibrations_per_cm": [2482], "bonded_neighbours_Å": {"La22": "Cl85 2.87, Cl77 2.90, Cl56 2.92, Cl65 2.93, Cl75 2.94, Cl57 2.95, Cl76 2.96, I98 3.28", "Cl89": "H97 1.31, La20 3.11", "H97": "Cl89 1.31", "I98": "La22 3.28, La20 3.38"}, "bader_charges_e": {"La22": 2.11, "Cl89": -0.35, "H97": 0.33, "I98": -0.6}, "gap_eV": {"r²SCAN+rVV10": 3.65, "HSE06-D3(BJ)": 4.85}, "dipole_e_Å": 0.05, "other_bonds_since_the_reactants": "La20–I98 formed"}, {"state": "the surface after the step", "is": "a minimum", "lengths_Å": {"I98–La22": 3.26}, "bonded_neighbours_Å": {"La22": "Cl85 2.87, Cl77 2.90, Cl65 2.94, Cl56 2.94, Cl75 2.96, Cl57 2.97, Cl76 3.01, I98 3.26", "I98": "La22 3.26, La20 3.26"}, "bader_charges_e": {"La22": 2.11, "I98": -0.62}, "gap_eV": {"r²SCAN+rVV10": 3.35, "HSE06-D3(BJ)": 4.55}, "band_edges_from_the_vacuum_eV": {"r²SCAN+rVV10": {"highest_filled": -7.08, "lowest_empty": -3.72}, "HSE06-D3(BJ)": {"highest_filled": -7.48, "lowest_empty": -2.93}}, "dipole_e_Å": -0.06, "other_bonds_since_the_reactants": "La20–I98 formed"}, {"state": "the leaving gas", "is": "a molecule of HCl", "lengths_Å": {"H97–Cl89": 1.28}, "stiff_vibrations_per_cm": [2971], "bonded_neighbours_Å": {"Cl89": "H97 1.28", "H97": "Cl89 1.28"}, "bader_charges_e": {"Cl89": -0.29, "H97": 0.29}, "homo_lumo_gap_eV": {"r²SCAN+rVV10": 7.77, "HSE06-D3(BJ)": 8.29}}]}, "structures": {"about": "Positions in Å of the reacting groups and the atoms that hold them, with the vacuum along +z. The minima and saddles are r²SCAN+rVV10's. The slab is periodic in its plane, so two bonded atoms may be printed a cell apart.", "the path's start": "La20 11.18 5.49 16.17; La22 11.22 1.09 16.33; Cl89 10.31 3.35 17.88; H97 12.78 2.49 19.83; I98 13.05 0.97 19.34", "the saddle": "La20 11.21 5.67 16.20; La22 11.23 0.88 16.31; Cl89 10.58 4.73 18.81; H97 11.10 3.36 19.03; I98 11.61 1.48 19.40", "the path's end": "La20 11.24 5.55 16.34; La22 11.18 1.00 16.18; Cl89 12.84 5.52 19.00; H97 12.11 4.45 19.20; I98 10.12 3.14 18.42"}, "notes_on_the_results": {"doubts": ["At the saddle none of the step's own bonds is clearly forming or breaking: each is either well beyond a bond's length or little changed by the unstable mode, in which Cl89 moves most. So it's either a very loose saddle or that of another motion on the way, such as a group's turning. Values that rest on it are this path's, and a better path may lie lower."]}, "run_times": ["search for a molecule's low forms with the learned potential OrbMol-v2, 2 runs (2 atoms): 9 s each on 8 vCPUs (AMD EPYC).", "search for the step's paths with the learned potential PET-MAD and D3(BJ), 2 runs (98 atoms): 2,471 to 2,963 s each on 16 vCPUs (AMD EPYC).", "r²SCAN+rVV10 relaxation, with the learned potential PET-MAD choosing the steps, 15 runs (96 to 98 atoms): 42 to 284 s each on 16 vCPUs (AMD EPYC, AMD EPYC 9755, Intel Xeon, Intel Xeon 6975P-C, Intel Xeon Platinum 8259CL).", "r²SCAN+rVV10 single point, with a search for lower electronic states, 24 runs (96 to 98 atoms): 80 to 326 s each on 16 vCPUs (AMD EPYC, AMD EPYC 9755, Intel Xeon, Intel Xeon 6975P-C, Intel Xeon Platinum 8259CL, Intel Xeon Platinum 8488C).", "r²SCAN+rVV10 relaxation of a molecule in the DFT code, with the learned potential PET-MAD choosing the steps, 4 runs (2 atoms): 14 to 17 s each on 8 vCPUs (AMD EPYC, AMD EPYC 9755).", "r²SCAN+rVV10 single point of a molecule in the DFT code, with a search for lower electronic states, 6 runs (2 atoms): 13 to 56 s each on 8 vCPUs (AMD EPYC, AMD EPYC 9755).", "r²SCAN+rVV10 search for saddles and their ends in the DFT code, with the learned potential PET-MAD choosing the steps, 2 runs (98 atoms): 7,536 to 13,037 s each on 16 vCPUs (AMD EPYC 9755, Intel Xeon 6975P-C).", "rev-vdW-DF2 single point of a molecule in the DFT code, with a search for lower electronic states, 4 runs (2 atoms): 10 to 36 s each on 8 vCPUs (AMD EPYC, Intel Xeon).", "RPBE single point of a molecule in the DFT code, with a search for lower electronic states, 4 runs (2 atoms): 6 to 19 s each on 8 vCPUs (AMD EPYC, Intel Xeon).", "HSE06-D3(BJ) single point of a molecule in the DFT code, with a search for lower electronic states, 4 runs (2 atoms): 10 to 41 s each on 8 vCPUs (AMD EPYC, Intel Xeon).", "ωB97M-V single point of a molecule in the DFT code, with a search for lower electronic states, 4 runs (2 atoms): 25 to 90 s each on 8 vCPUs (AMD EPYC, Intel Xeon).", "rev-vdW-DF2 single point, with a search for lower electronic states, 3 runs (96 atoms): 66 to 151 s each on 16 vCPUs (AMD EPYC, AMD EPYC 9755).", "RPBE single point, with a search for lower electronic states, 3 runs (96 atoms): 40 to 178 s each on 16 vCPUs (AMD EPYC, Intel Xeon Platinum 8259CL, Intel Xeon Platinum 8488C).", "HSE06-D3(BJ) single point, with a search for lower electronic states, 2 runs (96 atoms): 17 to 21 s each on one H100.", "ωB97M-V single point, with a search for lower electronic states, 3 runs (96 atoms): 38 to 46 s each on one H100.", "rev-vdW-DF2 single points on 4 structures in the DFT code, with a search for lower electronic states, 2 runs (98 atoms): 466 to 593 s each on 16 vCPUs (AMD EPYC 9755).", "RPBE single points on 4 structures in the DFT code, with a search for lower electronic states, 2 runs (98 atoms): 267 to 347 s each on 16 vCPUs (AMD EPYC 9755, Intel Xeon 6975P-C).", "HSE06-D3(BJ) single points on 4 structures in the DFT code, with a search for lower electronic states, 2 runs (98 atoms): 63 s each on one H100.", "ωB97M-V single points on 4 structures in the DFT code, with a search for lower electronic states, 2 runs (98 atoms): 162 to 168 s each on one H100.", "r²SCAN+rVV10 force constants by finite differences in the DFT code, 12 runs (96 to 98 atoms): 444 to 953 s each on 16 vCPUs (AMD EPYC 9755, Intel Xeon 6975P-C, Intel Xeon Platinum 8259CL).", "r²SCAN+rVV10 force constants by finite differences in the DFT code, 2 runs (2 atoms): 24 to 65 s each on 8 vCPUs (AMD EPYC, Intel Xeon).", "rev-vdW-DF2 single points on 2 structures in the DFT code, with a search for lower electronic states (98 atoms): 244 s on 16 vCPUs (AMD EPYC 9755).", "RPBE single points on 2 structures in the DFT code, with a search for lower electronic states (98 atoms): 177 s on 16 vCPUs (AMD EPYC 9755).", "HSE06-D3(BJ) single points on 2 structures in the DFT code, with a search for lower electronic states (98 atoms): 33 s on one H100.", "ωB97M-V single points on 2 structures in the DFT code, with a search for lower electronic states (98 atoms): 81 s on one H100.", "search for bound states with the learned potential PET-MAD and D3(BJ), 2 runs (98 atoms): 99 to 186 s each on 16 vCPUs (Intel Xeon, Intel Xeon 6975P-C).", "r²SCAN+rVV10 search for a saddle and its ends in the DFT code, with the learned potential PET-MAD choosing the steps (98 atoms): 1,941 s on 16 vCPUs (AMD EPYC 9755).", "HSE06-D3(BJ) single point, with a search for lower electronic states (96 atoms): 18 s on one H200.", "search for low forms with the learned potential PET-MAD and D3(BJ) (96 atoms): 955 s on 16 vCPUs (AMD EPYC).", "r²SCAN+rVV10 relaxation of a molecule in the DFT code, with the learned potential OrbMol-v2 choosing the steps, 2 runs (2 atoms): 12 to 13 s each on 16 vCPUs (AMD EPYC)."]}